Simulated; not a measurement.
{"formula": "Ca5Au4Ga", "space_group": "P4/mmm", "property": "Bader charges", "method": {"name": "r²SCAN, with Bader's analysis of the density", "program": "our DFT code", "known_error": "In our tests on over 100 crystals, our DFT code's and VASP's mean charges of an element differed by 0.01 e in the median, and by about 0.3 e at most, in perchlorates, where our DFT code's match a calculation with all the electrons."}, "notes": ["A Bader charge is not an oxidation state: in a salt it's usually smaller, and in an alloy it also counts how the atoms share the space.", "Our own script averages the atoms' charges, and gives any maximum of the density on a bond between two like atoms of a non-metal or metalloid to those atoms.", "Electrons between the atoms, as in an electride, count as an atom's unless the density has a maximum there.", "The values leave out spin–orbit coupling."], "structure": {"cell": {"a": 3.592, "c": 18.34}, "sites": [["Ca", "1a", 0, 0, 0], ["Ca", "2g", 0, 0, 0.198], ["Ca", "2g", 0, 0, 0.3961], ["Au", "2h", 0.5, 0.5, 0.0985], ["Au", "2h", 0.5, 0.5, 0.2982], ["Ga", "1d", 0.5, 0.5, 0.5]], "relaxed_in": "r²SCAN", "starting_structure": "a calculated one from the Alexandria database"}, "values": {"mean_charges_e": {"Ca": 1.37, "Au": -1.4, "Ga": -1.28}, "mean_basin_volumes_Å3": {"Ca": 14.0, "Au": 33.3, "Ga": 33.5}}, "ground_state": {"method": "r²SCAN", "program": "our DFT code", "energy_above_hull_meV_per_atom": 42, "magnetic_order": "none"}, "run_times": {"this_property": ["Our DFT code, r²SCAN single point with Bader charges (10 atoms, 392 k-points): 28 s on 4 vCPUs (AMD EPYC)."]}}